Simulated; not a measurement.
{"formula": "Sb2S3", "space_group": "P-1", "property": "point defect", "of": {"defect": "Sb on S's site", "site": ["S", "2i", 0.2777, 0.4308, 0.6141]}, "method": {"name": "HSE06 supercell at one k-point, with the atoms held where r²SCAN+rVV10 left them after a search in PBEsol, and corrected for its size", "program": "VASP 6.6.1, with our DFT code for the band gap and the permittivities, and pydefect 0.10.1 for the correction"}, "notes": ["Only the nearest neighbours are listed, so longer bonds may be left out.", "The remaining notes are on the crystal's structure and ground state.", "The gap in r²SCAN+rVV10 is typically 20 to 30% too narrow, by our tests."], "caution": "Some of these results are doubtful; see the notes after them.", "structure": {"cell": {"a": 6.211, "b": 8.804, "c": 10.501, "alpha": 100.19, "beta": 97.85, "gamma": 89.09}, "sites": [["Sb", "2i", 0.0624, 0.1378, 0.1507], ["Sb", "2i", 0.1632, 0.8184, 0.3454], ["Sb", "2i", 0.42, 0.6965, 0.6632], ["Sb", "2i", 0.3882, 0.3664, 0.8343], ["S", "2i", 0.0593, 0.0904, 0.3766], ["S", "2i", 0.0383, 0.27, 0.8752], ["S", "2i", 0.2321, 0.394, 0.2366], ["S", "2i", 0.2777, 0.4308, 0.6141], ["S", "2i", 0.3106, 0.7678, 0.8841], ["S", "2i", 0.4879, 0.892, 0.2608]], "relaxed_in": "r²SCAN+rVV10", "starting_structure": "a guess, made by putting other elements into another crystal's structure, and relaxing or resizing it with learned potentials"}, "values": {"host_band_gap_eV": 2.44, "stable_charges": [3, 1, -1], "further_charges_may_be_stable": true, "transition_levels": [{"charges": "+3/+1", "above_valence_band_eV": 0.42, "below_conduction_band_eV": 2.02}, {"charges": "+1/-1", "above_valence_band_eV": 1.32, "below_conduction_band_eV": 1.12}]}, "ground_state": {"method": "r²SCAN+rVV10", "program": "our DFT code", "energy_above_hull_meV_per_atom": 39, "magnetic_order": "none"}, "notes_on_the_results": {"notes": ["Charges from +3 to −1 were calculated, in a supercell of 60 atoms whose images lie 10.9 Å apart. There, at one mean-value k-point, away from Γ, VASP relaxed 19 defect structures with PBEsol, and then, with r²SCAN+rVV10, the best at each charge that the defect held. A relaxation stops, often at its first step in the second functional, once it is predicted to gain under 4 meV more in the first or 8 meV in the second, and that gain is counted. One that runs out of steps may have up to 50 meV left. The size correction (after Kumagai and Oba) uses a static permittivity of 8.0 to 12.2 by axis. Of three sites it is on the one that is lowest at a charge of −1, by 0.18 and 0.38 eV in PBEsol. Its other charges were started only there, and on another site its levels may differ. Of the six sites that S has, only three were calculated.", "VASP then ran HSE06 on five of the defect's structures and on the perfect cell, with the atoms held. Those are the states that were stable in r²SCAN or might become so, and the hybrid hasn't tested any other charge. The valence-band top is the perfect cell's highest level, moved by r²SCAN's step from its k-point to the true top, and the gap of 2.4 eV is HSE06's by our DFT code. These values leave out spin–orbit coupling, which narrows the ground state's gap by 0.03 eV.", "As the Fermi level rises through the gap, the defect's charge goes from +3 to +1, then −1. (+3/+1) lies 0.42 eV above the valence-band top and 2.02 eV below the conduction-band bottom. It takes more than one electron at once (negative U), and there the charge +2 lies 0.41 eV higher. (+1/−1) lies 1.32 eV above the valence-band top and 1.12 eV below the conduction-band bottom. It takes more than one electron at once, but there the charge 0 lies 0.01 eV higher, so near that a negative U isn't shown.", "Counting from the valence-band top, the study from r²SCAN+rVV10's energies, in the same gap, has (+3/+1) at 0.43 eV; (+1/0) at 1.25 eV; (0/−1) at 1.28 eV.", "At a charge of −1, it has 3 Sb at 2.84 to 3.07 Å, where S had 2 Sb at 2.47 Å, and lies 0.5 Å off the site. At a charge of +1, it has 1 S at 2.57 Å and 2 Sb at 2.95 Å, where S had 2 Sb at 2.47 Å, and lies 1.3 Å off the site. At a charge of +3, it has 2 S at 2.44 to 2.61 Å and 1 Sb at 2.94 Å, where S had 2 Sb at 2.47 Å (of which 1 Sb is now 3.47 Å away), and lies 1.3 Å off the site, and one Sb atom has moved 2.1 Å away from the defect's site.", "At a charge of +3 at least one starting structure didn't settle, or rearranged the whole cell, and is left out.", "HSE06 often makes so wide a gap too narrow, by a few tenths of an eV or, in the widest, by over 2 eV, so levels may lie further from one edge or both than is given, and one just inside the true gap may be missed.", "The remaining notes are on the crystal's structure and ground state.", "The crystal lies 39 meV per atom above another structure of this formula, one from the Materials Project in space group Pnma, whose strongest bonds, judged by their lengths, form chains."], "on_the_method": {"known_error": "This sort of defect wasn't checked systematically, but donors' levels deeper than 0.1 eV were 0.3 eV from measured ones on average, and anion vacancies' 0.5 eV."}}, "run_times": {"this_property": ["Our DFT code, r²SCAN single point (20 atoms, 24 k-points): 18 s on 4 vCPUs (AMD EPYC).", "Our DFT code, r²SCAN single point (20 atoms, 72 k-points): 14 s on 16 vCPUs (AMD EPYC).", "Our DFT code, r²SCAN single point with band energies, 3 runs (20 atoms, 24 k-points): from 9 s (bands at 15 k-points) to 14 s (bands at 45 k-points) on 16 vCPUs (AMD EPYC), summing to 36 s.", "Our DFT code, HSE06 single point with band energies (20 atoms, 24 k-points, bands at 4 k-points): 4.2 min on 32 vCPUs (AMD EPYC).", "Our DFT code, r²SCAN single point with band energies (20 atoms, 40 k-points, bands at 4 k-points): 11 s on 16 vCPUs (AMD EPYC).", "Our DFT code, r²SCAN DFPT Γ-point phonons, permittivity and Born charges with their ground state (20 atoms, 36 k-points, further k-points of its own for the field's response): 2.2 min on 16 vCPUs (AMD EPYC).", "pydefect, finite-size charge corrections, 24 runs: 2 to 3 s each on 4 vCPUs, summing to 59 s.", "Its runs, timed or not, include those on the perfect crystal, and the semilocal search for the defect's structures."]}}